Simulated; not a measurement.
{"formula": "Ca2ZrRh3", "space_group": "Cmmm", "property": "electric field gradients and quadrupole couplings", "method": {"name": "r²SCAN", "program": "dft", "known_error": "In our tests on 74 crystals, 83 quadrupole couplings of various elements lay typically 10% from the measured ones, and within 25% four times in five, though small ones can be far off."}, "notes": ["The gradients are for atoms at rest. Vzz is the tensor's principal value of largest size. A coupling is the size of eQVzz/h, for the isotope's tabulated quadrupole moment Q (Stone, IAEA, INDC(NDS)-0833, 2021). A site's number counts its element's sites in the structure's order."], "caution": "Some of these results are doubtful; see the notes after them.", "values": {"sites": {"Ca1": {"Vzz_1e21_V_per_m2": 1.01, "asymmetry": 0.22, "Vzz_axis": "along b", "isotope": "43Ca", "quadrupole_coupling_size_MHz": 0.998, "highest_NQR_line_MHz": 0.213}, "Ca2": {"Vzz_1e21_V_per_m2": 1.04, "asymmetry": 0.01, "Vzz_axis": "along c", "isotope": "43Ca", "quadrupole_coupling_size_MHz": 1.02, "highest_NQR_line_MHz": 0.219}, "Ca3": {"Vzz_1e21_V_per_m2": -1.24, "asymmetry": 0.43, "Vzz_axis": "along c", "isotope": "43Ca", "quadrupole_coupling_size_MHz": 1.23, "highest_NQR_line_MHz": 0.258}, "Zr": {"Vzz_1e21_V_per_m2": 1.3, "asymmetry": 0.11, "isotope": "91Zr", "quadrupole_coupling_size_MHz": 5.52, "highest_NQR_line_MHz": 1.65}, "Rh1": {"Vzz_1e21_V_per_m2": 2.05, "asymmetry": 0.84}, "Rh2": {"Vzz_1e21_V_per_m2": 1.71, "asymmetry": 0.54}}}, "structure": {"cell": {"a": 4.719, "b": 14.085, "c": 6.835}, "sites": [["Ca", "2a", 0, 0, 0], ["Ca", "2d", 0, 0, 0.5], ["Ca", "4i", 0, 0.3343, 0], ["Zr", "4j", 0, 0.3352, 0.5], ["Rh", "4l", 0, 0.5, 0.2719], ["Rh", "8n", 0, 0.1742, 0.2793]], "relaxed_in": "r²SCAN", "starting_structure": "a calculated one from the Alexandria database"}, "ground_state": {"method": "r²SCAN", "program": "dft", "energy_above_hull_meV_per_atom": 32, "magnetic_order": "none"}, "notes_on_the_results": {"notes": ["At Zr, Rh1 and Rh2, a coarser mesh of k-points may change the gradient by up to a quarter, or by 0.04 × 10²¹ V/m² where it is small.", "Where the asymmetry is near 1, Vzz's sign and axis say little."]}, "run_times": {"this_property": ["r²SCAN single point with electric field gradients (12 atoms, 900 k-points): 21 s on 16 vCPUs (AMD EPYC).", "r²SCAN single point with electric field gradients (12 atoms, 384 k-points): 31 s on 4 vCPUs (AMD EPYC).", "Together these used 7.7 vCPU-minutes."]}}